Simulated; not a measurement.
{"formula": "RbUS2", "space_group": "R-3m", "property": "Bader charges", "method": {"name": "r²SCAN+rVV10, with Bader's analysis of the density", "program": "our DFT code", "known_error": "In our tests on over 100 crystals, our DFT code's and VASP's mean charges of an element differed by 0.01 e in the median, and by about 0.3 e at most, in perchlorates, where our DFT code's match a calculation with all the electrons."}, "notes": ["A Bader charge is not an oxidation state: in a salt it's usually smaller, and in an alloy it also counts how the atoms share the space.", "Our own script averages the atoms' charges, and gives any maximum of the density on a bond between two like atoms of a non-metal or metalloid to those atoms.", "Electrons between the atoms, as in an electride, count as an atom's unless the density has a maximum there.", "The remaining notes are on the crystal's structure and ground state.", "A partly filled 5f shell has several states in r²SCAN, and a calculation can end in one that is up to 0.1 eV per atom above the lowest, with another gap and another ranking of the magnetic orders.", "The ground state's moments on uranium are the spins alone, without the orbital moments that spin–orbit coupling brings. The real moments on uranium, and their order, may be quite different, or they may vanish.", "r²SCAN puts the filled 5f levels of uranium too high and the empty ones too low, which can close a gap, and then makes its magnetic order unreliable.", "r²SCAN+rVV10 can give a metal moments that are too large, or that the real one lacks, and can choose the wrong order."], "caution": "The crystal's structure or ground state is in some doubt; see the notes after the results.", "structure": {"cell": {"a": 4.125, "c": 23}, "sites": [["Rb", "3a", 0, 0, 0], ["U", "3b", 0, 0, 0.5], ["S", "6c", 0, 0, 0.233]], "relaxed_in": "r²SCAN+rVV10", "starting_structure": "a calculated one from the Alexandria database"}, "values": {"mean_charges_e": {"Rb": 0.79, "U": 1.91, "S": -1.35}, "mean_basin_volumes_Å3": {"Rb": 27.5, "U": 21.7, "S": 31.9}}, "ground_state": {"method": "r²SCAN+rVV10", "program": "our DFT code", "energy_above_hull_meV_per_atom": null, "magnetic_order": "ferromagnetic", "kind_of_order_is_decided_in_this_method": false}, "notes_on_the_results": {"notes": ["The remaining notes are on the crystal's structure and ground state.", "The magnetic order is undecided, since the lowest states are too close to rank with confidence.", "The ground state's bands, in r²SCAN+rVV10, touch or overlap only slightly, and that functional can close a real gap.", "The f electrons can settle in several states here, and a plain start needn't reach the lowest. So after a first relaxation and search of the magnetic orders, our DFT code searched for it, on coarse settings and with no symmetry imposed. The r²SCAN+rVV10 structure and order were then found again, starting from that search's orbitals, which may have less symmetry than the structure that is given. A lower state may still exist, as in a larger cell. The crystal isn't compared with competing phases, since their orbitals weren't searched in that way. The ground state wasn't run with spin–orbit coupling, since such a run can't be started from chosen orbitals here."]}, "run_times": {"this_property": ["Our DFT code, r²SCAN+rVV10 single point with Bader charges (4 atoms, 2,048 k-points, spin-polarised): 12 min on 4 vCPUs (Intel Xeon)."]}}